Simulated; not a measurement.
{"formula": "Ge3Ir2S3", "space_group": "R-3", "property": "self-trapping of a carrier as a small polaron", "of": {"carrier": "hole"}, "method": {"name": "r²SCAN supercell at one k-point, searched from several distortions in PBEsol, with the carrier's self-interaction avoided by taking its energy from an orbital of the distorted, neutral cell and its forces from a run with a twentieth of it", "program": "VASP 6.6.1, with our DFT code for the permittivities", "known_error": "In 34 cases in oxides and halides, of which only three were free holes, it agreed with measurement on whether a carrier traps itself."}, "notes": ["Only a few of the crystal's bonds and sites were distorted, so a trap elsewhere isn't ruled out.", "The values leave out spin–orbit coupling.", "The remaining notes are on the crystal's structure and ground state.", "The gap in r²SCAN is typically 20 to 30% too narrow, by our tests."], "structure": {"cell": {"a": 11.768, "c": 14.482}, "sites": [["Ge", "18f", 0.0168, 0.1781, 0.3399], ["Ge", "18f", 0.0588, 0.6, 0.6027], ["Ir", "6c", 0, 0, 0.2482], ["Ir", "18f", 0.0004, 0.4987, 0.7528], ["S", "18f", 0.0251, 0.1881, 0.8348], ["S", "18f", 0.0508, 0.596, 0.0958]], "relaxed_in": "r²SCAN", "starting_structure": "a calculated one from the Open Quantum Materials Database"}, "values": {"trapping_energy_eV": 0.0}, "ground_state": {"method": "r²SCAN", "program": "our DFT code", "energy_above_hull_meV_per_atom": 0, "magnetic_order": "none"}, "notes_on_the_results": {"notes": ["The supercell has 64 atoms, and its images lie 11.8 Å apart. In that cell, at one mean-value k-point, away from Γ, VASP relaxed four starting distortions with PBEsol, in which none bound the hole, and then the likeliest of them with r²SCAN. In r²SCAN, at that k-point, the undistorted cell's highest filled orbital is 45% on Ir, 31% on S and 23% on Ge, counting only what lies within spheres about the atoms.", "No self-trapped hole was found. From the likeliest starting structure it spread too far to count as localised in both functionals, even when the forces that it exerts on the atoms were artificially increased. So the trapping energy is given as 0. A large polaron, wider than the cell, isn't ruled out.", "A starting distortion around a single atom was calculated for Ir and S, and for no other element. A lower state may have been missed, since the starting structures covered none of the two sites of Ge and one of the two sites of S. Much of the valence-band top lies on Ir."]}, "run_times": {"this_property": ["Our DFT code, r²SCAN DFPT Γ-point phonons, permittivity and Born charges with their ground state (32 atoms, 54 k-points, further k-points of its own for the field's response): 12 s on one H100 GPU."]}}